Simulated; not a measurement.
{"material": "amorphous SiO₂/largely crystalline HfO₂ with an oxide layer of 50% Li and 50% Sc", "family": "dipole layers between amorphous silica and largely crystalline hafnia", "design": {"dopant": "Sc", "codopant": "Li", "share": 50}, "added_cations_1e14_per_cm2": {"Li": 3.63, "Sc": 3.63}, "method": "Learned potentials made this structure. NEP89 quenched the two films, and PET-MAD relaxed them, and then, with every mass set to 25 u, melted the middle of the stack at 5000 K, held it at 3200 K for 4.5 ps, cooled it to 1400 K in 9 ps and then to 100 K, and relaxed it. r²SCAN at 500 eV (PAW, Γ point, dipole correction) then relaxed it for up to 12 steps, towards 0.12 eV/Å. Atoms tagged 0 stayed where the potentials put them, and those tagged 2 moved as one body. The undoped stacks' and crystalline oxides' values were calculated beforehand in the DFT code, with the same PAW files. A threshold shift is the vacuum step of a blank, which is the same stack with a layer of HfO₂, less this stack's.", "check_against_measurements": "This method missed its check: for six elements, differences between mean shifts were 0.32 V off, where 0.25 was allowed and predicting no change gives 0.44. That supports a large change's direction, and not its size. The other quantities are unchecked. No measured shift was compared for Li. Measured with Sc alone, in other stacks: −0.05 V for a whole film of its oxide, with fixed charge taken out (Adachi et al., ECS Transactions 11(4), 157, 2007).", "limits": "There is no silicon channel, gate metal or fixed charge, and the layer was put at the interface by hand. The potentials have no explicit long-range electrostatics. PET-MAD's energies favour large dipoles more than r²SCAN's do, so it probably exaggerates differences between layers. The slab's free faces can set its gap. The melt's height is fixed by an assumed volume for each oxide, which the added thickness mostly repeats.", "note": "This is one small glass. Its step scatters from glass to glass by 0.6 to 1.2 V, depending on the layer, so only the mean of many is a prediction. A state's shares are as the DFT code divides it among the atoms, and another division would give other shares.", "zero_of_the_shifts": "The blank only adds HfO₂ to HfO₂, which should shift nothing, yet its vacuum step lies 0.26 ± 0.05 V from that of the stack with no layer, for an unknown cause. So the zero of these shifts is unsure by about that much, and those from the blank were mostly more negative than the measured ones.", "threshold_shift_of_all_cells_V": {"mean": -0.654, "standard_error": 0.082, "cells": 128, "mean_from_the_stack_with_no_layer": -0.389}, "r2SCAN": {"vacuum_step_hafnia_less_silica_eV": 0.694, "slab_gap_eV": 4.214, "highest_filled_state_shares": {"Si": 0.0, "O": 0.95, "Hf": 0.05, "Sc": 0.0, "Li": 0.0}, "lowest_empty_state_shares": {"Si": 0.01, "O": 0.26, "Hf": 0.1, "Sc": 0.64, "Li": 0.0}, "threshold_shift_V": -1.091, "largest_force_left_eV_per_angstrom": 0.08, "dopants": {"Li": {"effective_coordination_number": 3.38, "oxygen_bond_angstrom": 1.966, "share_of_its_oxygens_on_Si": 0.73, "share_of_its_oxygens_on_Hf": 0.53}, "Sc": {"effective_coordination_number": 5.53, "oxygen_bond_angstrom": 2.115, "share_of_its_oxygens_on_Si": 0.33, "share_of_its_oxygens_on_Hf": 0.72}}, "Si_O_Si_bridges": 41, "oxygens_on_one_Si": 14, "O_O_bonds": 0}, "structure_from_the_learned_potentials": {"cell_angstrom": [10.5, 10.5, 29.0], "elements": "Si O O Si Si Si Si O O Si Si O Si O O O O O O Si O O Si O O O O Si O Si O Si O O O O O O Si O O O Si O Si O Si Si O Si O Si Si O O Si O O O O O O O Si O Si O O O O O O O O O O Hf O O O O O O Hf Hf O Hf Hf Hf Hf O Hf O O Hf Hf Hf O O O O O O Hf Hf O O O O O O O Hf O O Hf O O O O O Hf O Hf O O O O O O O Hf O Hf O Hf Hf O O O Hf O Hf Hf O Sc Sc Sc O O O O O Sc Li O Li Li Li O", "tags": "1110011111001010100011011001101010001010101110000111001010011011011101011112112112111111121112112111212211211121221112212111221212211211211122111111111111111111", "positions_angstrom": [[10.275, 1.106, 12.57], [4.416, 4.187, 10.718], [3.733, 7.895, 11.444], [3.596, 3.694, 6.589], [5.059, 10.08, 8.409], [3.944, 9.484, 11.292], [1.611, 5.943, 15.63], [0.349, 1.12, 14.09], [7.929, 8.942, 14.472], [2.889, 6.564, 11.687], [6.963, 6.134, 8.177], [6.933, 4.547, 8.467], [9.214, 9.536, 10.8], [4.485, 0.013, 5.199], [4.945, 10.017, 12.387], [4.47, 0.942, 7.713], [2.544, 9.103, 17.511], [0.477, 1.61, 7.856], [4.698, 9.013, 7.261], [1.615, 8.083, 7.048], [1.133, 5.221, 14.213], [10.353, 5.841, 9.292], [4.222, 6.594, 6.542], [0.492, 4.755, 11.606], [7.833, 3.6, 10.831], [10.227, 4.294, 7.198], [6.672, 10.283, 8.576], [2.473, 1.464, 11.464], [0.883, 1.77, 11.584], [5.058, 1.201, 6.196], [6.893, 7.311, 12.174], [3.952, 9.093, 5.798], [9.875, 10.424, 9.645], [4.401, 7.62, 5.261], [2.312, 8.982, 5.839], [0.42, 6.954, 6.976], [3.558, 5.604, 12.798], [8.428, 6.353, 7.474], [4.286, 3.067, 9.559], [5.656, 6.439, 7.284], [0.478, 9.058, 14.496], [4.059, 3.789, 8.137], [1.069, 10.463, 15.075], [3.273, 2.143, 12.72], [7.165, 3.216, 9.379], [4.502, 2.638, 5.745], [7.608, 0.792, 7.677], [0.862, 3.185, 7.673], [8.03, 2.126, 8.548], [7.555, 7.816, 10.812], [9.619, 6.543, 13.174], [1.024, 5.043, 10.065], [9.959, 5.845, 7.715], [2.048, 3.235, 6.573], [7.571, 9.516, 11.015], [10.395, 0.1, 8.11], [6.915, 7.095, 9.509], [1.39, 3.783, 9.1], [3.802, 5.15, 5.941], [4.372, 9.718, 9.778], [3.185, 1.957, 10.092], [8.996, 0.065, 7.248], [8.053, 3.99, 13.63], [7.716, 3.002, 12.379], [0.916, 9.347, 7.849], [0.498, 5.825, 12.844], [5.769, 2.412, 9.565], [2.527, 10.304, 11.55], [6.688, 1.162, 6.361], [2.388, 5.903, 10.29], [2.917, 7.122, 7.457], [9.227, 7.904, 10.63], [3.914, 5.5, 18.801], [8.521, 3.86, 16.495], [7.79, 6.428, 15.194], [6.822, 0.212, 23.801], [6.97, 4.601, 15.464], [1.477, 7.08, 12.376], [8.752, 5.988, 22.161], [1.388, 3.666, 19.313], [2.677, 10.394, 14.934], [10.016, 3.948, 21.42], [9.408, 1.923, 18.758], [6.284, 1.031, 16.452], [9.449, 7.765, 14.821], [0.608, 0.379, 16.59], [2.711, 0.595, 18.03], [5.947, 6.329, 18.908], [0.332, 2.347, 20.323], [5.35, 5.788, 22.671], [9.22, 7.47, 20.11], [5.649, 2.264, 20.714], [1.034, 6.954, 18.954], [3.663, 9.379, 22.629], [5.834, 9.98, 19.077], [10.442, 5.835, 20.79], [7.689, 7.566, 21.455], [4.198, 2.895, 19.342], [7.192, 9.84, 17.505], [2.995, 2.26, 17.039], [6.734, 4.789, 23.645], [6.554, 4.33, 18.806], [0.454, 7.489, 21.925], [5.582, 9.83, 22.611], [2.92, 7.359, 18.481], [6.533, 8.275, 19.88], [7.496, 2.654, 21.711], [4.646, 0.069, 17.341], [5.438, 5.494, 16.542], [6.292, 6.036, 20.89], [2.074, 2.451, 21.546], [3.523, 7.845, 20.225], [2.826, 0.523, 21.373], [6.148, 7.858, 22.781], [9.49, 5.217, 18.949], [9.687, 7.265, 18.123], [2.641, 7.227, 15.429], [6.468, 0.244, 20.994], [4.708, 4.075, 21.648], [8.254, 1.217, 16.073], [3.596, 6.519, 23.173], [2.937, 4.037, 20.547], [7.624, 6.815, 17.863], [9.255, 0.163, 17.496], [8.631, 9.245, 22.072], [9.975, 0.78, 21.516], [5.562, 10.432, 14.957], [8.987, 2.375, 23.75], [9.193, 8.596, 16.66], [1.923, 5.614, 21.138], [4.543, 1.265, 22.197], [8.378, 3.698, 18.408], [6.182, 2.523, 12.531], [8.264, 0.904, 22.632], [10.044, 10.033, 12.123], [10.262, 9.273, 20.916], [8.389, 4.031, 22.846], [9.96, 9.418, 18.915], [1.503, 0.786, 19.611], [6.437, 1.483, 18.8], [2.546, 7.647, 21.929], [1.541, 9.578, 21.677], [4.564, 3.697, 12.594], [4.163, 3.797, 17.439], [3.969, 0.141, 19.75], [6.284, 8.962, 13.442], [6.916, 8.0, 16.391], [4.305, 6.107, 14.928], [2.738, 4.924, 16.252], [5.011, 7.923, 17.703], [8.838, 1.806, 12.478], [5.282, 7.854, 14.866], [5.706, 2.95, 16.261], [3.966, 9.14, 15.946], [4.143, 0.635, 13.802], [0.209, 6.478, 16.283], [7.838, 5.951, 13.126], [9.216, 2.562, 15.174], [1.122, 8.925, 12.67], [5.497, 4.707, 14.045]]}, "structure_after_r2SCAN": {"cell_angstrom": [10.5, 10.5, 29.0], "elements": "Si O O Si Si Si Si O O Si Si O Si O O O O O O Si O O Si O O O O Si O Si O Si O O O O O O Si O O O Si O Si O Si Si O Si O Si Si O O Si O O O O O O O Si O Si O O O O O O O O O O Hf O O O O O O Hf Hf O Hf Hf Hf Hf O Hf O O Hf Hf Hf O O O O O O Hf Hf O O O O O O O Hf O O Hf O O O O O Hf O Hf O O O O O O O Hf O Hf O Hf Hf O O O Hf O Hf Hf O Sc Sc Sc O O O O O Sc Li O Li Li Li O", "tags": "1110011111001010100011011001101010001010101110000111001010011011011101011112112112111111121112112111212211211121221112212111221212211211211122111111111111111111", "positions_angstrom": [[10.247, 1.097, 12.602], [4.424, 4.188, 10.712], [3.702, 7.904, 11.439], [3.596, 3.694, 6.589], [5.059, 10.08, 8.409], [3.935, 9.488, 11.293], [1.6, 5.839, 15.614], [0.29, 1.074, 14.141], [7.91, 8.869, 14.468], [2.892, 6.555, 11.69], [6.963, 6.134, 8.177], [6.933, 4.547, 8.467], [9.212, 9.532, 10.799], [4.485, 0.013, 5.199], [4.929, 10.008, 12.395], [4.47, 0.942, 7.713], [2.504, 8.927, 17.549], [0.477, 1.61, 7.856], [4.698, 9.013, 7.261], [1.615, 8.083, 7.048], [1.154, 5.138, 14.18], [10.358, 5.845, 9.287], [4.222, 6.594, 6.542], [0.512, 4.724, 11.586], [7.834, 3.585, 10.811], [10.227, 4.294, 7.198], [6.672, 10.283, 8.576], [2.448, 1.461, 11.47], [0.861, 1.772, 11.628], [5.058, 1.201, 6.196], [6.869, 7.32, 12.169], [3.952, 9.093, 5.798], [9.897, 10.412, 9.645], [4.401, 7.62, 5.261], [2.312, 8.982, 5.839], [0.42, 6.954, 6.976], [3.599, 5.596, 12.773], [8.428, 6.353, 7.474], [4.279, 3.069, 9.565], [5.656, 6.439, 7.284], [0.415, 8.991, 14.486], [4.059, 3.789, 8.137], [1.006, 10.377, 15.098], [3.248, 2.119, 12.729], [7.151, 3.212, 9.372], [4.502, 2.638, 5.745], [7.608, 0.792, 7.677], [0.862, 3.185, 7.673], [8.03, 2.126, 8.548], [7.546, 7.824, 10.819], [9.608, 6.463, 13.171], [1.031, 5.046, 10.06], [9.959, 5.845, 7.715], [2.048, 3.235, 6.573], [7.571, 9.525, 10.959], [10.395, 0.1, 8.11], [6.923, 7.097, 9.502], [1.39, 3.783, 9.1], [3.802, 5.15, 5.941], [4.368, 9.717, 9.773], [3.158, 1.972, 10.094], [8.996, 0.065, 7.248], [7.969, 4.008, 13.574], [7.685, 2.986, 12.352], [0.916, 9.347, 7.849], [0.498, 5.775, 12.84], [5.756, 2.403, 9.541], [2.512, 10.306, 11.526], [6.688, 1.162, 6.361], [2.39, 5.912, 10.279], [2.917, 7.122, 7.457], [9.227, 7.898, 10.66], [3.885, 5.278, 18.77], [8.535, 3.68, 16.466], [7.761, 6.307, 15.168], [6.736, -0.16, 23.818], [6.988, 4.468, 15.461], [1.473, 7.038, 12.385], [8.666, 5.617, 22.178], [1.309, 3.282, 19.331], [2.613, 10.308, 14.95], [9.93, 3.576, 21.436], [9.32, 1.635, 18.793], [6.233, 0.862, 16.536], [9.398, 7.68, 14.818], [0.529, 0.22, 16.621], [2.691, 0.435, 18.064], [5.898, 6.068, 18.911], [0.23, 1.978, 20.361], [5.264, 5.417, 22.687], [9.145, 7.121, 20.132], [5.554, 1.901, 20.742], [0.996, 6.715, 18.981], [3.577, 9.008, 22.646], [5.751, 9.64, 19.079], [10.35, 5.475, 20.814], [7.603, 7.195, 21.471], [4.128, 2.614, 19.322], [7.124, 9.592, 17.52], [2.981, 2.097, 17.008], [6.649, 4.418, 23.661], [6.521, 4.079, 18.708], [0.369, 7.118, 21.942], [5.496, 9.459, 22.627], [2.862, 7.136, 18.483], [6.48, 7.941, 19.894], [7.41, 2.283, 21.728], [4.587, -0.134, 17.35], [5.464, 5.392, 16.555], [6.2, 5.678, 20.884], [1.988, 2.08, 21.562], [3.451, 7.549, 20.245], [2.741, 0.152, 21.39], [6.062, 7.487, 22.798], [9.453, 4.919, 18.942], [9.642, 7.02, 18.143], [2.615, 7.139, 15.407], [6.382, -0.128, 21.01], [4.622, 3.704, 21.664], [8.206, 1.027, 16.178], [3.51, 6.148, 23.189], [2.835, 3.654, 20.588], [7.6, 6.568, 17.867], [9.189, -0.105, 17.549], [8.545, 8.874, 22.089], [9.889, 0.408, 21.533], [5.5, 10.348, 14.972], [8.901, 2.004, 23.767], [9.133, 8.377, 16.683], [1.837, 5.243, 21.155], [4.457, 0.894, 22.214], [8.345, 3.427, 18.372], [6.153, 2.495, 12.462], [8.178, 0.532, 22.648], [10.025, 10.034, 12.127], [10.178, 8.895, 20.951], [8.303, 3.659, 22.862], [9.856, 9.11, 18.949], [1.444, 0.449, 19.626], [6.355, 1.187, 18.828], [2.46, 7.275, 21.945], [1.455, 9.207, 21.694], [4.537, 3.659, 12.59], [4.162, 3.597, 17.452], [3.929, -0.113, 19.767], [6.22, 8.935, 13.53], [6.853, 7.769, 16.442], [4.29, 5.985, 14.982], [2.742, 4.845, 16.255], [4.98, 7.753, 17.766], [8.817, 1.806, 12.496], [5.252, 7.754, 14.912], [5.723, 2.793, 16.298], [3.878, 9.001, 15.944], [4.094, 0.595, 13.86], [0.198, 6.339, 16.275], [7.795, 5.928, 13.128], [9.346, 2.297, 15.379], [1.096, 8.884, 12.679], [5.411, 4.534, 14.13]]}, "run_times": ["melt and quench of 2 cells with the learned potential PET-MAD, 64 runs (160 atoms): 2,253 to 5,041 s each on 4 vCPUs (AMD EPYC, Intel Xeon).", "r²SCAN relaxation, 128 runs (160 atoms): 98 to 742 s each on 16 vCPUs (AMD EPYC, Intel Xeon).", "HSE06 single point, 4 runs (160 atoms): 437 to 565 s each on 16 vCPUs (AMD EPYC)."]}